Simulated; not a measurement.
{"formula": "Ba2Ir3AuSn4", "space_group": "P-4m2", "property": "Bader charges", "method": {"name": "r²SCAN, with Bader's analysis of the density", "program": "our DFT code", "known_error": "In our tests on over 100 crystals, our DFT code's and VASP's mean charges of an element differed by 0.01 e in the median, and by about 0.3 e at most, in perchlorates, where our DFT code's match a calculation with all the electrons."}, "notes": ["Sites are numbered by element in the order of the structure's list, and are given only where an element's atoms differ by 0.05 e or more.", "A Bader charge is not an oxidation state: in a salt it's usually smaller, and in an alloy it also counts how the atoms share the space.", "Our own script averages the atoms' charges, and gives any maximum of the density on a bond between two like atoms of a non-metal or metalloid to those atoms.", "Electrons between the atoms, as in an electride, count as an atom's unless the density has a maximum there.", "The values leave out spin–orbit coupling."], "structure": {"cell": {"a": 4.756, "c": 10.636}, "sites": [["Ba", "2g", 0, 0.5, 0.2464], ["Ir", "1a", 0, 0, 0], ["Ir", "2g", 0, 0.5, 0.6223], ["Au", "1b", 0.5, 0.5, 0], ["Sn", "1c", 0.5, 0.5, 0.5], ["Sn", "1d", 0, 0, 0.5], ["Sn", "2g", 0, 0.5, 0.8724]], "relaxed_in": "r²SCAN", "starting_structure": "a calculated one from the Alexandria database"}, "values": {"mean_charges_e": {"Ba": 1.3, "Ir": -1.25, "Au": -0.79, "Sn": 0.49}, "charges_of_unlike_sites_e": {"Ir1": -1.03, "Ir2": -1.36}, "mean_basin_volumes_Å3": {"Ba": 25.0, "Ir": 27.2, "Au": 24.8, "Sn": 21.1}}, "ground_state": {"method": "r²SCAN", "program": "our DFT code", "energy_above_hull_meV_per_atom": 73, "magnetic_order": "none"}, "run_times": {"this_property": ["Our DFT code, r²SCAN single point with Bader charges (10 atoms, 384 k-points): 84 s on 4 vCPUs (AMD EPYC)."]}}